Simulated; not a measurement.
{"material": "amorphous Zn₅₀In₃₁W₁₉ oxide", "nominal_atomic_percent": {"In": 12.23, "O": 60.55, "W": 7.5, "Zn": 19.72}, "how_its_cells_were_made": "The learned potential PET-MAD-S 1.6 cooled 6 melts of about 98 atoms (starting temperature 2800 to 3300 K) at 62 to 74 K/ps, with its pressure corrected to DFT's, to 45% of their starting temperature, and then to 300 K in a few ps. VASP, in r²SCAN+rVV10 without spin, then relaxed each glass's atoms and volume at 0 K. Springs kept the hot anions from pairing. So fast a quench leaves more disorder than a real glass has, and the composition may really crystallise or unmix.", "cell": "Number 5 of 6. One cell's values scatter about the glass's.", "atoms_in_the_cell": {"In": 12, "O": 58, "W": 7, "Zn": 19}, "structure": {"method": "A learned potential's quench, last relaxed in r²SCAN+rVV10 by our DFT code.", "cubic_cell_side_angstrom": 10.661, "positions_angstrom": {"In": [[4.98, 0.91, 5.12], [8.1, 10.26, 7.14], [3.15, 9.78, 7.18], [2.69, 6.88, 8.71], [1.83, 9.85, 3.95], [1.08, 6.4, 2.89], [8.0, 9.33, 4.11], [8.74, 1.11, 10.43], [5.88, 2.05, 7.95], [3.4, 9.64, 0.47], [2.02, 3.88, 7.69], [10.25, 8.88, 1.26]], "O": [[2.24, 5.45, 4.49], [1.5, 8.27, 7.79], [7.64, 1.66, 2.97], [2.19, 2.38, 0.24], [3.84, 2.85, 8.43], [4.93, 1.72, 3.12], [6.79, 9.41, 5.8], [1.39, 10.25, 6.07], [5.0, 7.15, 4.78], [1.21, 8.43, 2.59], [1.24, 3.56, 5.73], [3.45, 5.39, 7.31], [9.71, 6.95, 1.97], [9.45, 2.98, 4.28], [8.29, 4.73, 1.58], [3.93, 5.16, 10.41], [7.51, 5.05, 4.3], [3.11, 2.07, 5.39], [9.96, 1.9, 1.74], [4.58, 4.16, 4.59], [9.36, 10.17, 2.7], [3.49, 7.73, 10.38], [3.8, 9.89, 4.66], [9.67, 8.42, 5.03], [9.19, 3.14, 10.06], [2.26, 0.06, 1.9], [2.5, 3.25, 2.81], [6.52, 3.99, 8.73], [0.86, 2.11, 8.0], [6.31, 10.05, 3.02], [4.81, 0.4, 7.22], [10.01, 5.61, 3.95], [3.09, 6.26, 2.1], [8.21, 8.26, 0.26], [0.68, 1.07, 3.99], [10.48, 6.37, 6.72], [8.88, 0.49, 5.15], [5.72, 5.67, 1.94], [4.08, 7.94, 7.3], [8.01, 1.28, 8.37], [1.37, 5.21, 9.18], [5.98, 6.81, 10.16], [7.24, 0.13, 0.71], [8.71, 6.05, 9.47], [1.66, 7.83, 5.21], [0.54, 7.92, 10.35], [8.95, 3.85, 6.79], [7.13, 6.81, 7.59], [10.42, 10.59, 10.5], [2.54, 10.31, 9.26], [7.45, 7.47, 3.08], [0.69, 5.07, 1.19], [7.07, 9.12, 8.7], [4.91, 8.29, 1.62], [6.41, 2.74, 0.8], [6.42, 2.19, 5.93], [4.71, 0.59, 0.79], [9.84, 9.19, 7.6]], "W": [[0.2, 8.06, 6.33], [7.43, 7.5, 9.41], [6.23, 1.3, 1.85], [8.48, 5.96, 2.91], [2.88, 3.69, 4.47], [9.57, 1.31, 3.62], [4.42, 6.49, 1.01]], "Zn": [[6.79, 8.95, 1.4], [0.57, 9.44, 9.11], [3.35, 1.74, 1.81], [5.66, 5.6, 3.93], [10.29, 4.65, 5.59], [2.15, 4.29, 0.18], [4.72, 4.65, 8.66], [7.45, 4.11, 10.49], [5.86, 7.87, 6.52], [9.64, 2.67, 8.16], [10.56, 6.14, 10.21], [7.71, 3.32, 5.22], [1.2, 1.5, 6.07], [2.64, 1.54, 9.21], [4.96, 8.72, 3.65], [0.89, 1.09, 0.95], [10.03, 3.72, 1.15], [7.96, 5.11, 7.74], [3.31, 6.76, 5.72]]}}, "density": {"method": "The volume that VASP's r²SCAN+rVV10 gave after the learned potential's quench.", "known_error": "It was 4% from the measured density (root mean square) in 45 oxide glasses and dense films.", "g_per_cm3": 6.63}, "thermal_conductivity": {"method": "Calculated by the harmonic theory of Allen and Feldman, in r²SCAN+rVV10 without spin, by our plane-wave PAW DFT code. That relaxed the cell's atoms again at its volume, to 0.003 eV/Å, and found its force constants by perturbation theory, at 500 eV and Γ. They were interpolated to 4×4×4 wavevectors, with the long-ranged forces of the Born charges. A mode's diffusivity sums its couplings to the others by the heat flux, and we gave that sum's delta function a Gaussian's standard deviation of 1 meV, which is four spacings of the lower half of the modes. The modes have Bose–Einstein statistics, and the structure is frozen at every temperature. Anharmonicity, the long free paths of sound waves, any electrons' heat and a film's interfaces are left out.", "known_error": "It usually reads low, and it failed its check on films. For about 55 bulk oxide glasses at room temperature, it gave a median 0.8 of the measured value, and 0.65 to 1.1 for eight in ten. About a quarter of those were measured as diffusivities, which we multiplied by our own heat capacities. For 19 oxide and nitride films the median was 0.8 too, but that range was 0.5 to 1.6, and it predicted the changes between one laboratory's films no better than assuming none. In–Zn and In–Ga–Zn oxides read 0.45 to 0.75, and no oxide of Hf or Zr could be checked. Other temperatures are nearly unchecked, and the cold values can be much lower still, as Si₃N₄'s was at 100 K.", "at_300_k_w_per_m_k": 0.714, "along_x_y_and_z_at_300_k_w_per_m_k": [0.738, 0.704, 0.7], "by_temperature_w_per_m_k": {"100 K": 0.416, "150 K": 0.536, "200 K": 0.618, "250 K": 0.674, "300 K": 0.714, "400 K": 0.762, "500 K": 0.789, "600 K": 0.806}}, "dielectric_response": {"method": "Perturbation theory in r²SCAN+rVV10 by our DFT code, on a shifted 2×2×2 mesh, with the ions' part from the harmonic modes at Γ. One soft mode can dominate that part in a cell.", "known_error": "These weren't themselves checked against measurements. In 356 oxide cells both constants were a median 2% above those of a method in VASP, whose static constant erred by about 25% against measured oxides. That one was 1.6 to 1.8 times too high for five of nine films with much La or Zr, and only 0.4 to 0.6 of the four highest measured constants, those of Nb₂O₅, SrTa₂O₆, LaLuO₃ and a bismuth borate.", "electronic_dielectric_constant": 4.39, "static_dielectric_constant": 15.5, "mean_born_charges_e": {"In": 3.39, "O": -2.16, "W": 5.98, "Zn": 2.24}}, "run_times": ["r²SCAN+rVV10 relaxation, perturbation theory with a field and Allen–Feldman sums in our DFT code (96 atoms): 553 s on 16 vCPUs (AMD EPYC)."]}